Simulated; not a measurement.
{"formula": "La5Cu2Au3Al15", "space_group": "I4mm", "property": "electric field gradients and quadrupole couplings", "method": {"name": "r²SCAN", "program": "dft", "known_error": "In our tests on 74 crystals, 83 quadrupole couplings of various elements lay typically 10% from the measured ones, and within 25% four times in five, though small ones can be far off."}, "notes": ["Spin–orbit coupling is left out, which can move the gradients at and beside Au. In our tests it moved some heavy elements' by next to nothing, and Bi's in Bi₂Se₃ by over half."], "caution": "Some of these results are doubtful; see the notes after them.", "values": {"sites": null}, "structure": {"cell": {"a": 4.345, "c": 53.891}, "sites": [["La", "2a", 0, 0, 0], ["La", "2a", 0, 0, 0.1957], ["La", "2a", 0, 0, 0.3987], ["La", "2a", 0, 0, 0.5976], ["La", "2a", 0, 0, 0.7971], ["Cu", "2a", 0, 0, 0.1248], ["Cu", "2a", 0, 0, 0.5273], ["Au", "2a", 0, 0, 0.3253], ["Au", "2a", 0, 0, 0.7236], ["Au", "2a", 0, 0, 0.9269], ["Al", "2a", 0, 0, 0.0798], ["Al", "2a", 0, 0, 0.2787], ["Al", "2a", 0, 0, 0.4824], ["Al", "2a", 0, 0, 0.6769], ["Al", "2a", 0, 0, 0.8804], ["Al", "4b", 0, 0.5, 0.0491], ["Al", "4b", 0, 0.5, 0.1467], ["Al", "4b", 0, 0.5, 0.2486], ["Al", "4b", 0, 0.5, 0.3503], ["Al", "4b", 0, 0.5, 0.4518]], "relaxed_in": "r²SCAN", "starting_structure": "a calculated one from the Materials Project"}, "ground_state": {"method": "r²SCAN", "program": "dft", "energy_above_hull_meV_per_atom": 1, "magnetic_order": "none"}, "notes_on_the_results": {"notes": ["The gradients are for atoms at rest. Vzz is the tensor's principal value of largest size, in 10²¹ V/m², and η its asymmetry. C_Q is the size of eQVzz/h, for ¹⁹⁷Au, which has spin 3/2 and Q = +547 mb (Stone, IAEA, INDC(NDS)-0833, 2021). A site's number counts its element's sites in the structure's order. None is given as a value, since a gradient at Au didn't settle.", "The gradient at Au1 didn't settle, since its Vzz of about −2.05 changes by 0.70 on a coarser mesh of k-points.", "The gradient at Au2 didn't settle, since its Vzz of about +0.14 changes by 0.81 on a coarser mesh of k-points.", "The gradient at Au3 didn't settle, since its Vzz of about −1.51 changes by 0.76 on a coarser mesh of k-points.", "Vzz at other sites: La1 +6.29, La2 +6.05, La3 +7.12, La4 +5.12, La5 +6.99, Cu1 +0.41, Cu2 +0.23, Al1 −0.27, Al2 −0.56, Al3 −0.51, Al4 −0.34, Al5 −0.49, Al6 +1.99, Al7 +2.07, Al8 +2.05, Al9 +2.05, Al10 +1.97. Vzz at Cu, Al1, Al3, Al4 and Al5 is unsure, since it changes much with the k-points.", "At another element's site that isn't called unsure, a coarser mesh of k-points may change the gradient by up to a quarter, or by 0.04 × 10²¹ V/m² where it is small."]}, "run_times": {"this_property": ["r²SCAN single point with electric field gradients, 2 runs (25 atoms, 800 eV cutoff): 90 s (121 k-points) and 1.7 min (225 k-points) on 16 vCPUs (AMD EPYC)."]}}